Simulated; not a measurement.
{"formula": "BaAu2SiTe4", "space_group": "I-42m", "property": "plasma frequency and Fermi velocity", "method": {"name": "r²SCAN+rVV10", "program": "The DFT code and BoltzTraP2 26.3.1", "known_error": "In our tests on 28 metals, its plasma frequencies missed the measured ones by 13% in the median and were mostly too high, most of all in the magnets Fe and FeSn, at 1.7 and 2.6 times the measured."}, "notes": ["BoltzTraP2 interpolated the bands from 219 irreducible k-points. The sums over the Fermi surface are at 300 K, without spin–orbit coupling. The plasma frequency is Drude's, unscreened. All electrons are taken to have one mean free path λ, which isn't calculated. Correlations that make electrons heavier are left out."], "values": {"plasma_frequency_eV": 1.51, "rms_fermi_velocity_1e5_m_per_s": 7.06, "resistivity_times_mean_free_path_1e-16_ohm_m2": 158, "lowest_plasma_frequency_eV": 0.93, "highest_plasma_frequency_eV": 1.73, "resistivity_times_mean_free_path_along_best_axis_1e-16_ohm_m2": 128, "resistivity_times_mean_free_path_along_worst_axis_1e-16_ohm_m2": 299}, "structure": {"cell": {"a": 7.493, "c": 8.805}, "sites": [["Ba", "2a", 0, 0, 0], ["Au", "4d", 0, 0.5, 0.25], ["Si", "2b", 0, 0, 0.5], ["Te", "8i", 0.1957, 0.1957, 0.3383]], "relaxed_in": "r²SCAN+rVV10", "starting_structure": "a calculated one from the Alexandria database"}, "ground_state": {"method": "r²SCAN+rVV10", "program": "dft", "energy_above_hull_meV_per_atom": 115, "magnetic_order": "none"}, "notes_on_the_results": {"notes": ["The plasma frequency is 1.73 eV in the ab plane and 0.93 along c, with a root mean square of 1.51. On their own k-mesh, these sums have 0.054 states per eV and atom at the Fermi level.", "The resistivity times λ is 128 × 10⁻¹⁶ Ω m² in the ab plane and 299 along c, with a harmonic mean of 158.", "The remaining notes are on the crystal's structure and ground state.", "Another structure of this formula, one from OQMD in space group I222, lies 76 meV per atom below the crystal."]}, "run_times": {"this_property": ["r²SCAN+rVV10 single point with band energies (8 atoms, 192 k-points, bands at 40 k-points): 34 s on 4 vCPUs (Intel Xeon).", "r²SCAN+rVV10 single point with band energies, 4 runs (8 atoms, 192 k-points): from 17 s (bands at 102 k-points) to 69 s (bands at 320 k-points) on 16 vCPUs (Intel Xeon), summing to 3.1 min.", "BoltzTraP2, band interpolation and Boltzmann transport, 3 runs (8 atoms, 2 bands): from 2 s (40 irreducible k-points) to 3 s (219 irreducible k-points) on 4 vCPUs, summing to 7 s.", "Together these used 52 vCPU-minutes."]}}